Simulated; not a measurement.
{"formula": "Ba2BiScTi2O9", "space_group": "Cmmm", "property": "effective masses", "method": {"name": "r²SCAN without spin–orbit coupling or phonons, as the bare bands' conductivity masses, averaged over each edge's carriers at 300 K", "program": "The DFT code and BoltzTraP2 26.3.1", "known_error": "Without spin–orbit coupling, masses in compounds of Tl, Pb, Bi, Po or At can be far off, and in our tests on two lead chalcogenides were about four times the measured ones or more."}, "notes": ["A carrier's mass is the harmonic mean over directions.", "The distance to the next band is the least at one k-point, among the states within 0.1 eV of the edge.", "Spin–orbit coupling on its heavy atoms can change the masses markedly.", "Coordinates of k are in the reciprocal axes of the conventional cell.", "The remaining notes are on the crystal's structure and ground state.", "With spin–orbit coupling a gap in r²SCAN is usually too narrow, so it needn't be nearer the real one than the gap without."], "values": {"electron_mass_mₑ": 0.77, "electron_masses_by_direction_mₑ": {"along a": 0.41, "along c": 0.84, "along b": 3.8}, "electron_density_of_states_mass_mₑ": 2.6, "effective_density_of_conduction_states_at_300_K_per_cm3": 1.1e+20, "conduction_bottom_at": "near k = (0.5, 0.5, 0.14)", "distance_to_the_next_conduction_band_eV": 0.18, "hole_mass_mₑ": 2.0, "hole_masses_by_direction_mₑ": {"along c": 1.9, "along b": 2.0, "along a": 2.0}, "hole_density_of_states_mass_mₑ": 5.8, "effective_density_of_valence_states_at_300_K_per_cm3": 3.5e+20, "valence_top_at": "zone-boundary point k = (0, 1, 0.5)", "distance_to_the_next_valence_band_eV": 0.0}, "structure": {"cell": {"a": 5.712, "b": 16.889, "c": 4.007}, "sites": [["Ba", "4i", 0, 0.3331, 0], ["Bi", "2a", 0, 0, 0], ["Sc", "2c", 0.5, 0, 0.5], ["Ti", "4j", 0, 0.1659, 0.5], ["O", "2b", 0.5, 0, 0], ["O", "4f", 0.25, 0.25, 0.5], ["O", "4i", 0, 0.1631, 0], ["O", "8q", 0.2294, 0.0831, 0.5]], "relaxed_in": "r²SCAN", "starting_structure": "a calculated one from the Alexandria database"}, "ground_state": {"method": "r²SCAN", "program": "dft", "energy_above_hull_meV_per_atom": 87, "magnetic_order": "none"}, "notes_on_the_results": {"notes": ["The remaining notes are on the crystal's structure and ground state.", "Without spin–orbit coupling, a wide gap in r²SCAN of an oxide of Bi is typically within about 10% of the measured edge of absorption."]}, "run_times": {"this_property": ["r²SCAN single point with band energies, 2 runs (15 atoms, 48 k-points): 10 s (bands at 1 k-point) and 17 s (bands at 56 k-points) on 4 vCPUs (AMD EPYC).", "r²SCAN single point with band energies, 5 runs (15 atoms, 48 k-points): from 9 s (bands at 259 k-points) to 16 s (bands at 320 k-points) on 16 vCPUs, summing to 61 s.", "BoltzTraP2, band interpolation and Boltzmann transport (15 atoms, 8 bands, 820 irreducible k-points): 39 s on 4 vCPUs (AMD EPYC).", "Together these used 21 vCPU-minutes."]}}